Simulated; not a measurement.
{"formula": "Ag2TeO3", "space_group": "P2_1/c", "property": "relaxed structure and formation energy", "method": {"name": "r²SCAN", "program": "our DFT code", "known_error": "On oxides and halides in our tests, it missed measured formation enthalpies by 0.07 eV per atom and volumes by 1% on average. Its competing phases and elements may have used one too. Put on one zero, their energies agreed within 0.13 meV per atom in nine of ten, but about one magnetic run in fifty ended in another state."}, "notes": ["The values with spin–orbit coupling rest on a further run, with no atom moved. All the others leave it out. In our tests on six compounds, our DFT code and VASP differed by 0.01 eV per atom on average in the coupling's effect on the formation energy.", "The hull is built from a list of measured and predicted phases of these elements, in the same method. Most of those were relaxed by a learned potential and then loosely by DFT, which in a few left the potential's cell as it was.", "In our tests the cohesive energies of 22 transition metals missed by 0.4 eV per atom on average, and a compound carries its elements' errors in proportion.", "A label such as Ag1 counts that element's sites, in the structure's order.", "The formation energy is relative to fcc Ag, trigonal Te and O₂ molecules.", "Our list of phases has no other structure of this formula, so none was compared.", "r²SCAN puts Cu's and Ag's filled d levels too high, so such a compound's gap is typically 0.8 to 1.5 eV too narrow, and can close."], "structure": {"cell": {"a": 4.912, "b": 10.467, "c": 7.149, "beta": 93.43}, "sites": [["Ag", "4e", 0.2635, 0.0737, 0.3861], ["Ag", "4e", 0.2625, 0.7521, 0.8867], ["Te", "4e", 0.2427, 0.0978, 0.8642], ["O", "4e", 0.1409, 0.611, 0.6277], ["O", "4e", 0.2424, 0.531, 0.1799], ["O", "4e", 0.2753, 0.2377, 0.6997]], "relaxed_in": "r²SCAN", "before_relaxation": {"source": "a measured one from the Crystallography Open Database", "space_group": "P2_1/c", "cell": {"a": 4.917, "b": 10.547, "c": 7.004, "beta": 91.44}, "sites": [["Ag", "4e", 0.2495, 0.0834, 0.3684], ["Ag", "4e", 0.2487, 0.7456, 0.9021], ["Te", "4e", 0.2472, 0.0905, 0.8505], ["O", "4e", 0.133, 0.6014, 0.634], ["O", "4e", 0.255, 0.5444, 0.178], ["O", "4e", 0.281, 0.2208, 0.671]]}}, "values": {"formation_energy_eV_per_atom": -0.638, "energy_above_hull_meV_per_atom": 32, "cohesive_energy_eV_per_atom": 3.39, "band_gap_eV": 2.04, "gap_is_direct": false, "least_direct_gap_eV": 2.2, "density_g_per_cm3": 7.09, "volume_Å3_per_atom": 15.29, "magnetic_order": "none", "formation_energy_with_spin_orbit_eV_per_atom": -0.627, "band_gap_with_spin_orbit_eV": 2.01, "least_direct_gap_with_spin_orbit_eV": 2.17, "dimensions_of_bonding": 3, "is_polar": false, "nearest_neighbours_Å": {"Te–O": 1.89, "Ag–O": 2.35}, "neighbours": {"Ag1": "6 O at 2.38 to 2.82 Å and 1 Ag at 3.16 Å", "Ag2": "5 O at 2.35 to 2.71 Å [1 more O at 3.13 Å]", "Te": "3 O at 1.89 Å [TeO₃ trigonal pyramid]", "O1": "1 Te at 1.89 Å and 3 Ag (1 at 2.35, 1 at 2.41 and 1 at 2.72 Å)", "O2": "1 Te at 1.89 Å and 4 Ag (1 at 2.38, 2 at 2.54 and 1 at 2.71 Å)", "O3": "1 Te at 1.89 Å and 4 Ag (2 at 2.38 to 2.39 and 2 at 2.68 to 2.82 Å)"}, "lowest_mixture_of_other_formulas": [{"formula": "AgTeO3", "space_group": "P2_1/c", "share_of_atoms": 0.463, "formation_energy_eV_per_atom": -0.803, "structure_is_from": "the Materials Project"}, {"formula": "Ag13O6Te", "space_group": "Fm-3c", "share_of_atoms": 0.37, "formation_energy_eV_per_atom": -0.331, "structure_is_by_analogy": true}, {"formula": "TeO2", "space_group": "P4_32_12", "share_of_atoms": 0.167, "formation_energy_eV_per_atom": -1.056, "structure_is_from": "the Materials Project"}], "energy_above_that_mixture_meV_per_atom": 32}, "measured": ["Measured at an unlisted temperature: a = 4.917 Å, b = 10.547 Å, c = 7.004 Å and β = 91.44° (Masse et al., Materials Research Bulletin, 1980; COD 1509697). The relaxed volume is 1.0% larger. In the measured cell, the relaxed fractional coordinates put every atom within 0.28 Å of its measured place.", "Measured: volume 15.13 Å³/atom (diffraction)."], "notes_on_the_results": {"notes": ["DFT reaches this structure both by itself and after a learned potential has taken the relaxation's first steps. No distortion of lower symmetry was looked for, except any that an order of spins or orbitals brings, so the crystal may be unstable against one.", "Through its 6 O, Ag1 shares edges with 4 Ag and 2 Te, and corners with 9 Ag (Ag–O–Ag 79 to 161°) and 2 Te. Through its 5 O, Ag2 shares edges with 2 Ag and 1 Te, and corners with 9 Ag (Ag–O–Ag 79 to 151°) and 3 Te. Through its 3 O, Te shares edges with 3 Ag, and corners with 5 Ag.", "No moments survive from a start with parallel spins.", "The band gap is indirect, from the zone-boundary point k = (0.5, 0, 0) to Γ. The least direct gap lies at Γ. Here k is in the reciprocal axes of the conventional cell."]}, "run_times": {"relaxation_and_ground_state": ["Our DFT code, r²SCAN single point, 4 runs (24 atoms): from 10 s (16 k-points) to 58 s (120 k-points) on 4 vCPUs, summing to 2.4 min.", "Our DFT code, r²SCAN relaxation, 2 runs (24 atoms): 27 s (16 k-points, 7 steps) and 42 s (36 k-points, 10 steps) on 4 vCPUs.", "Our DFT code, r²SCAN single point with band energies, 2 runs (24 atoms, 36 k-points): 15 s (bands at 10 k-points) and 49 s (bands at 76 k-points) on 4 vCPUs.", "Our DFT code, r²SCAN+SOC single point with band energies (24 atoms, 16 k-points, bands at 14 k-points): 57 s on 16 vCPUs (Intel Xeon).", "Together these used 33 vCPU-minutes."]}}